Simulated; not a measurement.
{"formula": "Pd2Ag", "space_group": "C2/m", "property": "plasma frequency and Fermi velocity", "method": {"name": "r²SCAN", "program": "The DFT code and BoltzTraP2 26.3.1", "known_error": "In our tests on 28 metals, its plasma frequencies missed the measured ones by 13% in the median and were mostly too high, most of all in the magnets Fe and FeSn, at 1.7 and 2.6 times the measured."}, "notes": ["BoltzTraP2 interpolated the bands from 1828 irreducible k-points. The sums over the Fermi surface are at 300 K, without spin–orbit coupling. The plasma frequency is Drude's, unscreened. All electrons are taken to have one mean free path λ, which isn't calculated. Correlations that make electrons heavier are left out."], "caution": "The crystal's structure or ground state is in some doubt; see the notes after the results.", "structure": {"cell": {"a": 10.473, "b": 2.77, "c": 6.727, "beta": 105.3}, "sites": [["Pd", "4i", 0.1398, 0, 0.0236], ["Pd", "4i", 0.1998, 0, 0.6433], ["Ag", "4i", 0.4719, 0, 0.693]], "relaxed_in": "r²SCAN", "starting_structure": "a calculated one from the Alexandria database"}, "values": {"plasma_frequency_eV": 4.69, "rms_fermi_velocity_1e5_m_per_s": 3.73, "resistivity_times_mean_free_path_1e-16_ohm_m2": 9.95, "lowest_plasma_frequency_eV": 4.06, "highest_plasma_frequency_eV": 5.55, "resistivity_times_mean_free_path_along_best_axis_1e-16_ohm_m2": 6.58, "resistivity_times_mean_free_path_along_worst_axis_1e-16_ohm_m2": 15.2}, "ground_state": {"method": "r²SCAN", "program": "dft", "energy_above_hull_meV_per_atom": 30, "magnetic_order": "none"}, "notes_on_the_results": {"notes": ["The plasma frequency is 5.55 eV along b, 4.33 at 10° from [101] and 4.06 at 16° from [10−1], with a root mean square of 4.69. On their own k-mesh, these sums have 0.95 states per eV and atom at the Fermi level.", "The resistivity times λ is 6.58 × 10⁻¹⁶ Ω m² along b, 12.0 at 6° from the normal to the ab plane and 15.2 at 6° from a, with a harmonic mean of 9.95.", "The remaining notes are on the crystal's structure and ground state.", "Another structure of this formula, one from Alexandria in space group I4/mmm, lies 18 meV per atom below the crystal."]}, "run_times": {"this_property": ["r²SCAN single point with band energies, 6 runs (6 atoms, 480 k-points): from 6 s (bands at 257 k-points) to 14 s (bands at 614 k-points) on 16 vCPUs, summing to 65 s.", "BoltzTraP2, band interpolation and Boltzmann transport, 3 runs (6 atoms, 8 bands): from 17 s (614 irreducible k-points) to 29 s (1,828 irreducible k-points) on 4 vCPUs (AMD EPYC), summing to 64 s.", "Together these used 22 vCPU-minutes."]}}